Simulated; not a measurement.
{"formula": "Bi2MgNiO6", "space_group": "P2_1/c", "property": "relaxed structure and formation energy", "method": {"name": "r²SCAN+U (U = 2.4 eV on Ni)", "program": "dft", "known_error": "On oxides and halides with a U in our tests, it missed measured formation enthalpies by 0.03 eV per atom and volumes by 1% on average. Its competing phases and elements may have used any of our builds. Put on one zero, their energies agreed within 0.13 meV per atom in nine of ten, but about one magnetic run in fifty ended in another state."}, "notes": ["A learned potential took the relaxation's first steps, and DFT finished it. No distortion of lower symmetry was looked for, except any that an order of spins or orbitals brings, so the crystal may be unstable against one.", "The values with spin–orbit coupling rest on a further run, with no atom moved and the spins started along c. All the others leave it out. In our tests on four compounds of Pb, formation energies lay 0.12 eV per atom below measured enthalpies on average without the coupling, and 0.03 below with it.", "The hull is built from a list of measured and predicted phases of these elements, in the same method. Most of those were relaxed by a learned potential and then loosely by DFT, which in a few left the potential's cell as it was.", "The energies of the metals with a U, and of O₂, F₂ and Cl₂, each have a shift that is fitted to measured formation enthalpies.", "A label such as O1 counts that element's sites, in the structure's order.", "The formation energy is relative to rhombohedral Bi, hcp Mg, Ni's fitted energy and O₂'s fitted energy.", "r²SCAN+U can choose the wrong magnetic order, or give one to a crystal that really has none."], "caution": "Some of these results are doubtful; see the notes after them.", "structure": {"cell": {"a": 5.342, "b": 5.672, "c": 9.393, "beta": 124.1}, "sites": [["Bi", "4e", 0.2202, 0.0576, 0.7353], ["Mg", "2a", 0, 0, 0], ["Ni", "2d", 0.5, 0, 0.5], ["O", "4e", 0.1272, 0.1797, 0.4527], ["O", "4e", 0.2372, 0.6944, 0.4229], ["O", "4e", 0.3844, 0.061, 0.2537]], "relaxed_in": "r²SCAN+U (U = 2.4 eV on Ni)", "before_relaxation": {"source": "a calculated one from the Alexandria database", "space_group": "P2_1/c", "cell": {"a": 5.408, "b": 5.739, "c": 9.485, "beta": 123.93}, "sites": [["Bi", "4e", 0.2159, 0.0613, 0.7327], ["Mg", "2a", 0, 0, 0], ["Ni", "2d", 0.5, 0, 0.5], ["O", "4e", 0.1293, 0.1811, 0.4538], ["O", "4e", 0.2279, 0.695, 0.4193], ["O", "4e", 0.386, 0.0623, 0.254]]}}, "values": {"formation_energy_eV_per_atom": -1.505, "energy_above_hull_meV_per_atom": 78, "band_gap_eV": 0.0, "states_at_fermi_level_per_eV_per_atom": 0.08, "unenhanced_sommerfeld_coefficient_mJ_per_K2_per_mol_of_atoms": 0.18, "density_g_per_cm3": 8.41, "volume_Å3_per_atom": 11.79, "magnetic_order": "antiferromagnetic", "kind_of_order_is_decided_in_this_method": true, "net_moment_μB_per_formula_unit": 0.0, "formation_energy_with_spin_orbit_eV_per_atom": -1.411, "band_gap_with_spin_orbit_eV": 0.0, "states_at_fermi_level_with_spin_orbit_per_eV_per_atom": 0.08, "dimensions_of_bonding": 3, "is_polar": false, "nearest_neighbours_Å": {"Ni–O": 2.05, "Mg–O": 2.07, "Bi–O": 2.16}, "neighbours": {"Bi": "8 O at 2.16 to 2.98 Å [1 more O at 3.36 Å]", "Mg": "6 O (2 at 2.07, 2 at 2.09 and 2 at 2.13 Å) [MgO₆ octahedron, angles 83 to 97°]", "Ni": "6 O (2 at 2.05, 2 at 2.06 and 2 at 2.09 Å) [NiO₆ octahedron]", "O1": "1 Ni at 2.05 Å, 1 Mg at 2.07 Å and 3 Bi (1 at 2.17, 1 at 2.51 and 1 at 2.79 Å)", "O2": "1 Ni at 2.09 Å, 1 Mg at 2.09 Å and 3 Bi (1 at 2.23, 1 at 2.47 and 1 at 2.98 Å)", "O3": "1 Ni at 2.06 Å, 1 Mg at 2.13 Å and 2 Bi at 2.16 and 2.30 Å"}, "shortest_distances_of_other_pairs_Å": {"Bi–Mg": 3.11, "Bi–Ni": 3.2, "Bi–Bi": 3.72, "Mg–Ni": 3.89}, "lowest_mixture_of_other_formulas": [{"formula": "BiO2", "space_group": "C2/c", "share_of_atoms": 0.333, "formation_energy_eV_per_atom": -1.199, "structure_is_from": "the Materials Project"}, {"formula": "Mg4Ni3O8", "space_group": "I4/mmm", "share_of_atoms": 0.333, "formation_energy_eV_per_atom": -2.152, "structure_is_from": "our own calculations"}, {"formula": "Bi4O7", "space_group": "P-1", "share_of_atoms": 0.244, "formation_energy_eV_per_atom": -1.291, "structure_is_from": "the Materials Project"}, {"formula": "MgNi3O4", "space_group": "Pm-3m", "share_of_atoms": 0.089, "formation_energy_eV_per_atom": -1.7, "structure_is_from": "our own calculations"}], "energy_above_that_mixture_meV_per_atom": 78}, "notes_on_the_results": {"notes": ["The states at the Fermi level are averaged over about 0.1 eV. Its bands overlap so little that this average may be what gives it most of them, so they and the Sommerfeld coefficient are only rough.", "Through its 8 O, Bi shares faces with 1 Mg and 1 Ni, edges with 4 Bi, 2 Mg and 2 Ni, and corners with 6 Bi, 1 Mg and 1 Ni. Through its 6 O, Mg shares faces with 2 Bi, edges with 4 Bi, and corners with 2 Bi and 6 Ni. Through its 6 O, Ni shares faces with 2 Bi, edges with 4 Bi, and corners with 2 Bi and 6 Mg.", "Another structure of this formula, one from Alexandria in space group P2_1/c too but with its atoms arranged differently, lies 15 meV per atom above the crystal.", "Occupations of the d shells' natural orbitals, out of 1 for each spin, with U = 2.4 eV on Ni: Ni, majority 1.00 × 2, 0.99 × 2, 0.97 and minority 1.00, 0.98 × 2, 0.17, 0.16.", "The electrons with a U may settle in several states, and this is the lowest that a search found in this cell.", "Any gap is under 0.05 eV, as the valence and conduction bands touch or nearly do.", "With spin–orbit coupling it has no gap, as the valence and conduction bands overlap by at least 0.06 eV. Without it there is none, as they touch.", "The crystal comes out as a metal with its U, which suits insulators: a U favours moments, and an order of charges or orbitals that would open a gap can be missed."]}, "run_times": {"relaxation_and_ground_state": ["The learned potential PET-OMat, first guess at the structure, which DFT may not use (20 atoms): 7 s on 4 vCPUs (AMD EPYC).", "r²SCAN+U single point, 5 runs (20 atoms): from 18 s (24 k-points, spin-polarised, light settings) to 38 s (36 k-points, spin-polarised) on 4 vCPUs (AMD EPYC), summing to 2.0 min.", "r²SCAN+U single point, 14 runs (spin-polarised): from 13 s (20 atoms, 120 k-points, light settings) to 2.2 min (40 atoms, 54 k-points, light settings) on 16 vCPUs (AMD EPYC), summing to 8.4 min.", "r²SCAN+U search for the lowest filling of the orbitals, 2 runs (20 atoms, 12 k-points, spin-polarised, light settings): 14 to 57 s each on 4 vCPUs (AMD EPYC).", "r²SCAN+U relaxation, 3 runs (20 atoms): from 34 s (168 k-points, 10 steps) to 45 s (168 k-points, spin-polarised, 7 steps) on 16 vCPUs (AMD EPYC), summing to 2.0 min.", "r²SCAN+U single point with band energies, 3 runs (20 atoms, 378 k-points, spin-polarised): from 57 s (bands at 15 k-points) to 1.7 min (bands at 466 k-points) on 16 vCPUs (AMD EPYC), summing to 3.8 min.", "r²SCAN+U single point with density of states (20 atoms, 90 k-points, 720-point k-mesh for the density of states, spin-polarised): 2.2 min on 16 vCPUs (AMD EPYC).", "r²SCAN+U+SOC single point with density of states (20 atoms, 90 k-points, 720-point k-mesh for the density of states): 6.8 min on 16 vCPUs (AMD EPYC).", "r²SCAN+U+SOC single point with band energies (20 atoms, 90 k-points, bands at 20 k-points): 3.8 min on 16 vCPUs (AMD EPYC).", "Together these used 7.4 vCPU-hours."]}}